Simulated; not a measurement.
{"material": "amorphous Si₅₈C₂₃H₁₉ at 2.174 g/cm³", "family": "covalent amorphous films", "design": {"base": "Si", "second": "H", "second_percent": 19, "third": "C", "third_percent": 23, "fourth": null, "fourth_percent": 0, "packing": 93}, "nominal_atomic_percent": {"C": 23.0, "H": 19.0, "Si": 58.0}, "method": "One cell of this glass, which learned potentials quenched from the melt and DFT then relaxed. One cell's values scatter about the glass's. Springs hindered gas molecules from forming while it was hot, and where there is Si they also hinder any O from bonding to C or H. The density is an input. So fast a quench leaves far more dangling bonds than a real film has, and the composition may really crystallise or unmix. VASP then calculated the cells in r²SCAN+rVV10 at one k-point, without spin. A cell counts as relaxed if no force is over 0.15 eV/Å. A learned potential proposes how the ions follow a strain or a field, and directions in which it slides are pinned. That can leave one cell's modulus a fifth too high. The moduli are Voigt's averages, an upper bound. Neighbours are counted within 0.4 Å of the sum of their covalent radii but not across four-membered rings, and their means are over the atoms other than hydrogen. The mean bond length averages each kind of bond's median, and leaves out bonds to hydrogen. The formation energy is from the elements' crystals and molecules, whose runs had their own cutoff and k-meshes, with no correction. The electrons' responses are plain r²SCAN's. The spectrum is of independent electrons on a finer mesh, with the empty bands raised by HSE06's shift. The index is at 633 nm, from ε∞ in a finite field, with that spectrum's dispersion. A defect's absorption can pull a cell's index below √ε∞.", "check_against_measurements": {"summary": "Against measurements on deposited films, at their measured densities, this method's mean error, and its root-mean-square error in a change, were: Young's modulus 15% high and 31% (9 cases, and 4 with no value); index 31% high and 76% (10 cases, and 7 with no value); dielectric constant κ 4% low and 23% (13 cases, and 1 with no value). Over amorphous materials of all sorts, they were 1% high and 2% for 50 bond lengths, and 1% high and 13% for 53 coordination numbers. The index did no better than predicting no change. No formation energy or thermal conductivity was compared.", "properties": {"Young's modulus": {"bar": "missed, with an error in a change of 31%, against a bar of 22% and 143% for predicting no change", "least_change_taken_as_resolved": "37%"}, "dielectric constant κ": {"bar": "missed, with an error in a change of 23%, against a bar of 15% and 40% for predicting no change", "least_change_taken_as_resolved": "27%"}, "mean bond length": {"bar": "missed, with an error in a change of 2.7% among films, against a bar of 2% and 22% for predicting no change", "least_change_taken_as_resolved": "4%"}, "mean coordination number": {"bar": "missed, with an error in a change of 13% (15% among films), against a bar of 10% and 69% for predicting no change", "least_change_taken_as_resolved": "17%"}}, "failed": {"refractive index": "an error in a change of 76%, against a bar of 3.5% and 18% for predicting no change"}}, "atoms_in_the_cell": {"C": 26, "H": 22, "Si": 67}, "density_g_per_cm3": 2.174, "youngs_modulus_gpa": 99.368, "mean_coordination": 3.903, "mean_bond_length_angstrom": 2.115, "formation_energy_ev_per_atom": 0.205, "pressure_gpa": -3.742, "bulk_modulus_gpa": 54.761, "shear_modulus_gpa": 41.487, "hse06_gap_between_levels_at_gamma_ev": 0.425, "failures": ["It gave no response to a field. Its gap in r²SCAN is under 0.25 eV, which is too narrow for a finite field."], "structure_from_the_learned_potential": {"cubic_cell_side_angstrom": 11.918, "positions_angstrom": {"C": [[11.14, 5.469, 5.511], [0.047, 1.484, 8.379], [8.446, 2.165, 4.209], [10.229, 9.456, 10.77], [11.004, 2.548, 5.776], [6.088, 1.298, 0.819], [9.787, 10.377, 1.934], [11.295, 1.101, 3.038], [11.841, 8.112, 1.235], [2.329, 2.124, 6.269], [7.583, 10.867, 11.796], [9.693, 0.426, 10.208], [10.51, 10.635, 7.769], [9.216, 1.318, 1.147], [7.687, 10.324, 8.85], [10.09, 3.967, 2.994], [11.893, 11.184, 0.611], [2.369, 0.739, 3.435], [6.774, 1.181, 9.694], [7.322, 11.516, 2.987], [0.803, 11.837, 5.837], [4.153, 11.503, 5.956], [8.928, 1.597, 7.379], [0.471, 10.193, 3.498], [9.816, 11.535, 4.896], [1.189, 3.653, 3.787]], "H": [[11.053, 2.445, 11.449], [3.35, 7.134, 5.365], [8.436, 8.336, 0.666], [5.852, 4.232, 6.28], [3.694, 4.232, 4.938], [1.777, 4.78, 6.163], [5.197, 3.186, 10.837], [7.498, 4.962, 7.769], [2.127, 6.657, 9.242], [7.804, 7.843, 5.188], [8.817, 3.042, 10.871], [10.008, 5.341, 10.221], [4.587, 2.706, 7.64], [9.46, 8.128, 8.401], [5.95, 9.192, 2.409], [2.709, 2.527, 8.983], [8.922, 6.108, 1.73], [7.501, 4.333, 1.218], [8.747, 6.33, 6.662], [7.735, 7.024, 9.766], [0.915, 6.422, 7.537], [7.28, 5.238, 11.256]], "Si": [[11.359, 3.907, 4.449], [11.873, 6.673, 2.328], [5.103, 7.828, 8.059], [10.237, 0.579, 8.416], [2.572, 0.497, 5.307], [8.976, 9.678, 0.33], [9.913, 3.24, 7.275], [10.613, 0.119, 1.578], [1.81, 11.033, 0.419], [7.046, 1.791, 7.968], [4.009, 11.359, 7.893], [9.472, 10.311, 6.226], [9.467, 9.494, 8.989], [9.715, 2.164, 2.768], [7.298, 10.504, 6.981], [5.536, 6.58, 2.19], [0.378, 5.157, 6.977], [7.891, 11.703, 10.12], [1.681, 4.91, 2.368], [0.732, 8.919, 4.944], [2.717, 1.053, 11.283], [4.758, 11.813, 1.014], [2.816, 5.759, 10.214], [5.688, 10.58, 2.896], [11.178, 7.131, 4.544], [2.132, 10.861, 2.824], [2.039, 10.304, 8.72], [6.048, 8.655, 6.192], [5.666, 2.339, 2.376], [1.003, 1.971, 2.822], [0.517, 1.592, 6.591], [10.188, 5.32, 1.642], [11.819, 3.401, 8.708], [5.806, 9.877, 9.136], [1.84, 2.918, 0.764], [3.385, 1.85, 7.838], [7.612, 0.292, 1.203], [3.231, 7.42, 11.913], [11.02, 5.678, 11.273], [1.0, 0.329, 9.603], [0.955, 4.263, 10.734], [5.98, 0.418, 6.146], [6.908, 1.121, 4.02], [9.48, 1.384, 5.532], [3.515, 1.528, 2.192], [6.646, 4.524, 2.43], [8.437, 4.075, 4.01], [1.835, 9.09, 10.879], [6.278, 4.101, 7.708], [9.663, 1.922, 11.346], [2.379, 3.607, 5.211], [9.319, 5.124, 6.034], [11.533, 9.731, 1.89], [11.584, 11.662, 4.341], [4.971, 5.65, 9.058], [5.846, 10.095, 11.555], [9.157, 8.47, 4.789], [2.92, 8.194, 4.384], [3.218, 6.769, 2.378], [5.569, 7.762, 0.148], [6.643, 6.371, 10.531], [11.116, 11.153, 10.813], [5.744, 1.809, 10.983], [11.534, 8.092, 11.354], [8.848, 10.532, 3.521], [0.4, 10.341, 6.97], [4.52, 9.957, 4.857]]}}, "structure_relaxed_by_dft": {"cubic_cell_side_angstrom": 11.918, "positions_angstrom": {"C": [[11.136, 5.472, 5.521], [0.037, 1.433, 8.376], [8.452, 2.152, 4.196], [10.198, 9.423, 10.759], [10.996, 2.549, 5.782], [6.121, 1.37, 0.822], [9.772, 10.361, 1.935], [11.285, 1.095, 3.044], [11.852, 8.105, 1.221], [2.306, 2.14, 6.286], [7.573, 10.87, 11.794], [9.693, 0.402, 10.207], [10.487, 10.599, 7.763], [9.228, 1.307, 1.141], [7.675, 10.306, 8.826], [10.088, 3.962, 2.979], [11.868, 11.16, 0.608], [2.385, 0.777, 3.415], [6.796, 1.186, 9.686], [7.268, 11.511, 2.969], [0.798, 11.828, 5.824], [4.143, 11.529, 5.936], [8.915, 1.584, 7.371], [0.489, 10.18, 3.489], [9.805, 11.509, 4.889], [1.184, 3.67, 3.817]], "H": [[11.107, 2.389, 11.432], [3.349, 7.1, 5.455], [8.4, 8.331, 0.68], [6.197, 4.428, 6.351], [3.693, 4.233, 4.97], [1.801, 4.836, 6.226], [5.268, 3.264, 10.811], [7.638, 4.856, 8.192], [2.123, 6.664, 9.273], [7.92, 7.695, 5.065], [8.875, 3.046, 10.858], [10.072, 5.334, 10.138], [4.611, 2.702, 7.571], [9.443, 8.084, 8.385], [5.831, 9.249, 2.332], [2.742, 2.553, 8.971], [8.893, 6.054, 1.621], [7.458, 4.351, 1.234], [8.673, 6.275, 6.672], [7.701, 7.175, 9.801], [0.773, 6.428, 7.614], [7.338, 5.291, 11.22]], "Si": [[11.347, 3.912, 4.451], [11.835, 6.659, 2.287], [5.059, 7.893, 8.021], [10.222, 0.544, 8.405], [2.556, 0.523, 5.299], [8.963, 9.668, 0.333], [9.903, 3.227, 7.284], [10.611, 0.103, 1.588], [1.78, 11.024, 0.41], [7.036, 1.784, 7.949], [3.979, 11.361, 7.875], [9.459, 10.263, 6.21], [9.444, 9.452, 8.981], [9.717, 2.154, 2.764], [7.257, 10.464, 6.934], [5.57, 6.662, 2.349], [0.359, 5.136, 6.994], [7.894, 11.691, 10.108], [1.673, 4.899, 2.378], [0.718, 8.898, 4.946], [2.708, 0.974, 11.239], [4.714, 0.015, 0.887], [2.847, 5.763, 10.231], [5.588, 10.631, 2.832], [11.188, 7.116, 4.503], [2.139, 10.903, 2.808], [2.037, 10.259, 8.686], [5.971, 8.596, 6.07], [5.666, 2.384, 2.417], [0.973, 1.991, 2.809], [0.508, 1.569, 6.589], [10.18, 5.294, 1.597], [11.822, 3.343, 8.718], [5.786, 9.899, 9.148], [1.849, 2.9, 0.792], [3.398, 1.87, 7.819], [7.609, 0.311, 1.195], [3.214, 7.41, 0.05], [11.035, 5.648, 11.244], [0.991, 0.262, 9.591], [1.002, 4.228, 10.733], [5.986, 0.428, 6.134], [6.898, 1.125, 4.02], [9.478, 1.368, 5.525], [3.522, 1.593, 2.188], [6.648, 4.546, 2.48], [8.444, 4.064, 4.019], [1.809, 9.075, 10.881], [6.38, 4.137, 7.812], [9.693, 1.903, 11.338], [2.366, 3.616, 5.234], [9.307, 5.097, 6.041], [11.526, 9.71, 1.886], [11.577, 11.644, 4.333], [4.989, 5.713, 9.059], [5.836, 10.108, 11.566], [9.181, 8.455, 4.753], [2.903, 8.136, 4.458], [3.217, 6.748, 2.438], [5.554, 7.78, 0.213], [6.647, 6.44, 10.559], [11.101, 11.109, 10.806], [5.896, 1.928, 10.992], [11.528, 8.07, 11.331], [8.809, 10.526, 3.506], [0.389, 10.311, 6.947], [4.432, 10.002, 4.794]]}}, "run_times": ["melt and quenches on learned NEPs in LAMMPS, and an anneal on PET-MAD-S 1.6, 6 runs (114 to 117 atoms): 2,582 to 5,402 s each on 4 vCPUs (AMD EPYC, Intel Xeon).", "r²SCAN+rVV10 relaxation in VASP, 5 runs (114 to 117 atoms): 644 to 1,085 s each on 16 vCPUs (AMD EPYC, Intel Xeon).", "r²SCAN response to a field in VASP (117 atoms): 1,121 s on 16 vCPUs (Intel Xeon).", "r²SCAN+rVV10 force constants in VASP (117 atoms): 799 s on 16 vCPUs (AMD EPYC).", "r²SCAN+rVV10 elastic constants in VASP, 5 runs (114 to 117 atoms): 796 to 1,400 s each on 16 vCPUs (AMD EPYC).", "HSE06 levels in VASP, 3 runs (114 to 117 atoms): 106 to 704 s each on 16 vCPUs (AMD EPYC, Intel Xeon).", "r²SCAN optical spectrum in VASP, 3 runs (114 to 117 atoms): 418 to 550 s each on 16 vCPUs (AMD EPYC).", "r²SCAN response to a field in VASP, with no result, 2 runs: 89 to 160 s each on 16 vCPUs (AMD EPYC)."]}